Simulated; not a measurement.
{"formula": "Sr2PtSbO6", "space_group": "C2/m", "property": "effective masses", "method": {"name": "r²SCAN without spin–orbit coupling or phonons, as the bare bands' conductivity masses, averaged over each edge's carriers at 300 K", "program": "The DFT code and BoltzTraP2 26.3.1", "known_error": "We have no test on magnets or on bands as narrow as its electrons', whose masses depend strongly on the functional, and whose real carriers often hop as small polarons."}, "notes": ["A carrier's mass is the harmonic mean over directions.", "The distance to the next band is the least at one k-point, among the states within 0.1 eV of the edge.", "The masses are averaged over magnetic domains.", "Spin–orbit coupling on its heavy atoms can change the masses markedly.", "The moments are held in their order, which a real crystal may have lost at 300 K. Another order, even of nearly the same energy, can halve or double a heavy mass.", "The remaining notes are on the crystal's structure and ground state.", "With spin–orbit coupling a gap in r²SCAN is usually too narrow, so it needn't be nearer the real one than the gap without.", "The magnetic orders were compared without spin–orbit coupling, which is strong on Pt, and can change which is lowest.", "r²SCAN can choose the wrong magnetic order, or give one to a crystal that really has none."], "caution": "Some of these results are doubtful; see the notes after them.", "values": {"electron_mass_mₑ": 11, "electron_masses_by_direction_mₑ": {"along b": 7.9, "at 7° from c": 8.3, "at 7° from the normal to the bc plane": 37}, "electron_density_of_states_mass_mₑ": 10, "effective_density_of_conduction_states_at_300_K_per_cm3": 8.2e+20, "distance_to_the_next_conduction_band_of_its_spin_eV": 2.5, "hole_mass_mₑ": 2.8, "hole_masses_by_direction_mₑ": {"along c": 1.6, "along b": 2.4, "normal to the bc plane": 24}, "hole_density_of_states_mass_mₑ": 5.9, "effective_density_of_valence_states_at_300_K_per_cm3": 3.6e+20, "distance_to_the_next_valence_band_of_its_spin_eV": 0.0}, "structure": {"cell": {"a": 11.077, "b": 5.426, "c": 4.98, "beta": 109.61}, "sites": [["Sr", "4i", 0.2324, 0, 0.7151], ["Pt", "2a", 0, 0, 0], ["Sb", "2d", 0, 0.5, 0.5], ["O", "4i", 0.3261, 0, 0.2334], ["O", "8j", 0.073, 0.2468, 0.2952]], "relaxed_in": "r²SCAN", "starting_structure": "a calculated one from the Alexandria database"}, "ground_state": {"method": "r²SCAN", "program": "dft", "energy_above_hull_meV_per_atom": 64, "magnetic_order": "antiferromagnetic"}, "notes_on_the_results": {"notes": ["The gap of these bands, 0.57 eV, is well under HSE06's, 1.78, but HSE06 can overstate the gaps of such compounds, so either may be the nearer.", "The real crystal may be a metal, without these band edges.", "The magnetic cell is twice as large as the crystal's primitive cell. That folds the bands, so the next band can be the same one, brought from another wavevector.", "The remaining notes are on the crystal's structure and ground state.", "Without a U, the gap in r²SCAN of a compound with moments on an open d shell can be several times too narrow."]}, "run_times": {"this_property": ["r²SCAN single point with band energies, 5 runs (20 atoms, 140 k-points, spin-polarised): from 43 s (bands at 106 k-points) to 77 s (bands at 320 k-points) on 16 vCPUs (AMD EPYC), summing to 4.8 min.", "BoltzTraP2, band interpolation and Boltzmann transport (20 atoms, 12 bands, 493 irreducible k-points): 11 s on 4 vCPUs (AMD EPYC).", "Together these used 78 vCPU-minutes."]}}